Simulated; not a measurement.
{"formula": "Mg2PdAu2", "space_group": "C2/m", "property": "Bader charges", "method": {"name": "r²SCAN, with Bader's analysis of the density", "program": "our DFT code", "known_error": "In our tests on over 100 crystals, our DFT code's and VASP's mean charges of an element differed by 0.01 e in the median, and by about 0.3 e at most, in perchlorates, where our DFT code's match a calculation with all the electrons."}, "notes": ["A Bader charge is not an oxidation state: in a salt it's usually smaller, and in an alloy it also counts how the atoms share the space.", "Our own script averages the atoms' charges, and gives any maximum of the density on a bond between two like atoms of a non-metal or metalloid to those atoms.", "Electrons between the atoms, as in an electride, count as an atom's unless the density has a maximum there.", "The values leave out spin–orbit coupling."], "values": {"mean_charges_e": {"Mg": 1.61, "Pd": -0.91, "Au": -1.15}, "mean_basin_volumes_Å3": {"Mg": 5.6, "Pd": 22.0, "Au": 25.2}}, "structure": {"cell": {"a": 7.67, "b": 4.52, "c": 5.411, "beta": 116.92}, "sites": [["Mg", "4i", 0.3941, 0, 0.187], ["Pd", "2a", 0, 0, 0], ["Au", "4i", 0.2069, 0, 0.62]], "relaxed_in": "r²SCAN", "starting_structure": "a calculated one from the Alexandria database"}, "ground_state": {"method": "r²SCAN", "program": "our DFT code", "energy_above_hull_meV_per_atom": 54, "magnetic_order": "none"}, "run_times": {"this_property": ["Our DFT code, r²SCAN single point with Bader charges (5 atoms, 1,089 k-points): 23 s on 4 vCPUs (AMD EPYC)."]}}